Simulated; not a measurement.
{"formula": "Zr5Sn3O", "space_group": "P6_3/mcm", "property": "pair of antisites", "of": {"defect": "Sn and Zr on each other's sites", "charge": 0}, "method": {"name": "r²SCAN supercell, relaxed in a fixed cell", "program": "dft", "known_error": "It wasn't checked against measurement; in our tests larger cells changed it by up to 0.52 eV, and may change it by more where the two atoms aren't neighbours or leave their sites."}, "notes": ["Two nearby atoms of unlike elements, from among Sn and Zr, were exchanged in a supercell of 54 atoms that repeats every 10.2 Å, and all atoms were relaxed in the fixed cell.", "An element's sites are numbered in the order in which the structure lists them.", "The values leave out spin–orbit coupling."], "structure": {"cell": {"a": 8.449, "c": 5.752}, "sites": [["Zr", "4d", "1/3", "2/3", 0], ["Zr", "6g", 0.2302, 0, 0.25], ["Sn", "6g", 0.5976, 0, 0.25], ["O", "2b", 0, 0, 0]], "relaxed_in": "r²SCAN", "starting_structure": "a calculated one from the Materials Project"}, "values": {"energy_to_exchange_two_nearby_atoms_eV": 4.04}, "ground_state": {"method": "r²SCAN", "program": "dft", "energy_above_hull_meV_per_atom": 13, "magnetic_order": "none"}, "notes_on_the_results": {"notes": ["The cheapest pair is Sn–Zr1 (2.95 Å), whose exchange takes 4.04 eV.", "The mean distance to the atoms that were nearest to each site goes from 3.03 to 3.06 Å with Zr on Sn's site (1 Sn and 8 Zr, which end at 2.95 to 3.29 Å) and from 2.93 to 2.95 Å with Sn on Zr1's site (3 Zr and 5 Sn, which end at 2.79 to 3.04 Å).", "A learned potential (PET-OMat) gave DFT its first guesses, and found no other low minimum by pushing the atoms around this pair, leaving aside any in which it goes back. Also relaxed: Sn–Zr2 (2.95 Å), 0.18 eV higher; Sn–Zr2 (3.22 Å), 0.74 eV higher; Sn–Zr2 (3.10 Å), 0.84 eV higher. That comparison is only on the relaxation's coarser k-points."]}, "run_times": {"this_property": ["The learned potential PET-OMat, relaxations of a supercell with an antisite pair (54 atoms, 4 defect positions): 31 s on 16 vCPUs (AMD EPYC).", "r²SCAN relaxation in a fixed cell, 4 runs (54 atoms, 3×3×3 k-mesh): from 46 s to 1.8 min (both of those: 6 steps) on 16 vCPUs, summing to 5.3 min.", "r²SCAN relaxation in a fixed cell (54 atoms, 3×3×3 k-mesh, 6 steps): 7 s on one H100 GPU.", "r²SCAN single point, 4 runs (54 atoms): from 99 s to 4.5 min (both of those: 3×3×3 k-mesh, spin-polarised) on 16 vCPUs (AMD EPYC), summing to 14 min.", "r²SCAN single point (54 atoms, 3×3×3 k-mesh, spin-polarised): 7 s on one H100 GPU.", "r²SCAN single point, 6 runs: from 14 s (18 atoms, 81 k-points) to 11 min (54 atoms, 3×3×3 k-mesh, spin-polarised) on 4 vCPUs, summing to 27 min.", "Together these used 6.9 vCPU-hours and 14 s of an H100.", "Its runs, timed or not, include those on the perfect crystal."]}}